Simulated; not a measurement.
{"formula": "FeZrBr6", "space_group": "C2/c", "property": "altermagnetism and spin splitting", "method": {"name": "r²SCAN+U+rVV10 (U = 2.5 eV on Fe)", "program": "dft", "known_error": "Its classing of a given order agreed with a second analysis for all 137 antiferromagnets in our tests, so it is as sure as the calculated order and structure."}, "notes": ["These values belong to the calculated collinear order, which may well not be the real one, and another order would have others.", "In the calculated order, spins are opposed in all of the Fe–Fe pairs at 6.23 Å and in none at 6.60 Å. The real crystal's pattern can be another.", "The remaining notes are on the crystal's structure and ground state.", "The crystal's structure is within 0.1 Å of space group P-31c.", "In our tests on five chlorides and bromides, the gap in r²SCAN with a U was up to 1.5 eV too narrow.", "r²SCAN+U+rVV10 can choose the wrong magnetic order, or give one to a crystal that really has none.", "With a U, an order of the d orbitals can distort a crystal far more than it really does."], "values": {"is_altermagnet": false, "largest_spin_moment_within_a_sphere_μB": 3.64}, "structure": {"cell": {"a": 6.607, "b": 11.415, "c": 12.457, "beta": 90.21}, "sites": [["Fe", "4e", 0, 0.0002, 0.25], ["Zr", "4e", 0, 0.3365, 0.25], ["Br", "8f", 0.1508, 0.1673, 0.3712], ["Br", "8f", 0.1722, 0.4926, 0.3738], ["Br", "8f", 0.1728, 0.1597, 0.8711]], "relaxed_in": "r²SCAN+U+rVV10 (U = 2.5 eV on Fe)", "starting_structure": "a calculated one, made by putting other elements into a structure from the Materials Project or the Crystallography Open Database and relaxing it with the learned potential PET-OMat"}, "ground_state": {"method": "r²SCAN+U+rVV10", "program": "dft", "energy_above_hull_meV_per_atom": 0, "magnetic_order": "antiferromagnetic"}, "notes_on_the_results": {"notes": ["It isn't an altermagnet, since an inversion takes one spin's atoms to the other's, which makes the two spins' bands the same at every k-point. None of the orders that were searched is one.", "The remaining notes are on the crystal's structure and ground state.", "The crystal's relaxation began in space group P-31c with 16 atoms in the primitive cell, and didn't keep that symmetry."]}}